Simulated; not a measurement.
{"formula": "LiI", "space_group": "P6_3mc", "property": "large polarons", "method": {"name": "r²SCAN+rVV10, by Fröhlich's model and Feynman's solution of it, from the band masses, the Born charges and the vibrations at Γ, with the response to a field in r²SCAN", "program": "dft", "known_error": "In our tests on six simple semiconductors and halides, the electrons' coupling lay within 20% of the value that follows from measurements in five (listed by Devreese, arXiv:cond-mat/0004497) and was half of it in CuCl (whose measured phonon we took from memory), and holes, edges of d or f bands and compounds of Pb, Bi or Po weren't tested."}, "notes": ["Spin–orbit coupling is left out. Where an edge is made of the levels of I, other than s levels, it can change that carrier's mass severalfold, and the other values change with the mass.", "Masses are in electron masses, at the polar phonons' energy from each band edge, and α is the Fröhlich coupling. The model leaves out short-range forces, which can trap a carrier whatever its α.", "The remaining notes are on the crystal's structure and ground state.", "The gap of a halide in r²SCAN+rVV10 is typically 25 to 35% too narrow, by our tests.", "With spin–orbit coupling a gap in r²SCAN+rVV10 is usually too narrow, so it needn't be nearer the real one than the gap without."], "values": {"electron_frohlich_coupling": 1.23, "electron_polaron_binding_meV": 52, "electron_polaron_mass_m_e": 0.44, "hole_frohlich_coupling": 2.65, "hole_polaron_binding_meV": 115, "hole_polaron_mass_m_e": 3.2, "mean_longitudinal_polar_phonon_meV": 42}, "structure": {"cell": {"a": 4.503, "c": 7.311}, "sites": [["Li", "2b", "1/3", "2/3", 0], ["I", "2b", "1/3", "2/3", 0.377]], "relaxed_in": "r²SCAN+rVV10", "starting_structure": "a calculated one from the Materials Project"}, "ground_state": {"method": "r²SCAN+rVV10", "program": "dft", "energy_above_hull_meV_per_atom": 0, "magnetic_order": "none"}, "notes_on_the_results": {"notes": ["ε∞ is 3.07 and ε₀ is 4.76, and 1/ε∞ − 1/ε₀, as a mean over directions, is 0.116. The longitudinal polar modes that screen most lie at about 42 meV.", "Electrons, at Γ: the conductivity mass is 0.35, and α uses ⟨√m⟩² = 0.35. Summed over the polar modes, α is 1.23, and with a mean phonon of 42 meV the length √(ħ/2mω) is 16.2 Å. The polaron is bound by 52.5 meV, and its mass is 0.44.", "Holes, at Γ: the conductivity mass is 1.8, and α uses ⟨√m⟩² = 1.6, over 3 bands. Summed over the polar modes, α is 2.65, and with a mean phonon of 42 meV the length √(ħ/2mω) is 7.5 Å. The polaron is bound by 115 meV, and its mass is 3.2. The bands' mixing, which is left out, would make the polaron heavier. By direction and band, the masses run from about 0.43 to 3.1 or more, so one mass stands for them only roughly."]}, "run_times": {"this_property": ["r²SCAN+rVV10 finite-difference Γ-point phonons with their ground state (4 atoms, 100 k-points): 15 s on 4 vCPUs (AMD EPYC 9R45).", "r²SCAN DFPT permittivity and Born charges with their ground state (4 atoms, 100 k-points, further k-points of its own for the field's response): 14 s on 4 vCPUs (Intel Xeon Platinum 8488C).", "r²SCAN+rVV10 single point with band energies (4 atoms, 100 k-points, bands at 42 k-points): 8 s on 4 vCPUs (AMD EPYC).", "Together these used 2.5 vCPU-minutes."]}}